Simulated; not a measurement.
{"formula": "MgIn2S4", "space_group": "Imma", "property": "an insulator's gap by self-consistent GW, with excitons in the screening", "method": {"name": "QSGW with the vertex, starting from the crystal as relaxed in r²SCAN", "program": "VASP 6.6.1; our DFT code", "as_run": ["QSGW with the vertex, by VASP on top of our DFT code's G₀W₀, on the structure that r²SCAN relaxed in our DFT code, without spin–orbit coupling or phonons. Starting from HSE06, the levels and orbitals are iterated in both G and the screening, first plainly and then with the attraction between electrons and holes in the screening."], "by_quantity": ["band gap, least direct gap: QSGW with the vertex"], "in_general": "Quasiparticle self-consistent GW, with a vertex that adds the attraction between electrons and holes to its screening, and so removes most of plain QSGW's excess. A like method missed measured gaps by 0.3 eV on average over 101 crystals (Großmann and colleagues, 2025). Spin–orbit coupling and phonons, which both narrow gaps, are left out. Our DFT code calculates the first step and VASP the further cycles. Our own scripts extrapolate the first step in plane waves and k-points, add the cycles' change, corrected for their coarse mesh, and interpolate onto denser bands.", "caveats": ["The vertex's step is from 4 k-points, with 52 filled bands and 48 empty ones. The numerical error is about ±0.19 eV, its largest part from the vertex's bands and cycles.", "The real crystal is a cubic spinel that is mostly inverse, with Mg and In mixed on the octahedral sites. This is an ordered model of the wholly inverse one, in Imma, whose a and b axes lie at 45° to the cube's."]}, "notes": ["QSGW with the vertex, by VASP on top of our DFT code's G₀W₀, on the structure that r²SCAN relaxed in our DFT code, without spin–orbit coupling or phonons. Starting from HSE06, the levels and orbitals are iterated in both G and the screening, first plainly and then with the attraction between electrons and holes in the screening.", "The attraction between electrons and holes makes the electrons screen more strongly, and that is what narrows the gap."], "structure": {"cell": {"a": 7.662, "b": 7.579, "c": 10.729}, "sites": [["Mg", "4a", 0, 0, 0], ["In", "4c", 0.25, 0.25, 0.25], ["In", "4e", 0, 0.25, 0.6152], ["S", "8h", 0, 0.0121, 0.2417], ["S", "8i", 0.2283, 0.25, 0.0083]], "relaxed_in": "r²SCAN", "starting_structure": "a guess, made by putting its elements into the structure of NiFe2O4 from the Materials Project"}, "values": {"band_gap_by_QSGW_with_the_vertex_in_eV": 2.41, "least_direct_gap_by_QSGW_with_the_vertex_in_eV": 2.44}, "notes_on_the_results": {"notes": ["Band gap by QSGW with the vertex: 2.41 eV, indirect, from a point near k = (0, 0.5, 0) to Γ. The least direct gap is 2.44 eV, at Γ. Other k-points, in another valley or along a flat band, lie so near an edge in energy that whether the gap is direct is too close to tell. Taken at face value, the valence band is 0.03 eV lower at Γ than at a point near k = (0, 0.5, 0). Here k is in the reciprocal axes of the conventional cell.", "Between the two edge states HSE06 gives a gap of 1.98 eV, one step of GW from it gives 2.44, QSGW gives 2.67 and QSGW with the vertex gives 2.41.", "Spin–orbit coupling changes r²SCAN's gap by under 0.02 eV, which isn't included."], "on_the_method": {"uncertainty_of_the_calculation": {"band gap": "0.19 eV"}}}, "run_times": {"this_calculation": ["Our DFT code, G₀W₀@HSE06 quasiparticle energies with their ground state (14 atoms, 2×2×2 k-mesh, 767 bands, 100 eV screening cutoff): 61 s on 4 vCPUs (AMD EPYC).", "Our DFT code, G₀W₀@HSE06 quasiparticle energies with their ground state, 2 runs (14 atoms, 767 bands, 100 eV screening cutoff): 24 s (16 k-points) and 60 s (32 k-points) on 16 vCPUs (AMD EPYC).", "Our DFT code, G₀W₀@r²SCAN quasiparticle energies with their ground state, 3 runs (14 atoms, 1 k-point): from 7 s (767 bands, 100 eV screening cutoff) to 21 s (1,575 bands, 165 eV screening cutoff) on 4 vCPUs (AMD EPYC), summing to 39 s.", "Our DFT code, G₀W₀@r²SCAN quasiparticle energies with their ground state (14 atoms, 1 k-point, 3,041 bands, 260 eV screening cutoff): 35 s on 16 vCPUs (Intel Xeon).", "Our DFT code, r²SCAN single point with band energies, 3 runs (14 atoms, 3×3×3 k-mesh, bands at 1 k-point): 5 s each on 4 vCPUs (AMD EPYC), summing to 15 s.", "Our DFT code, r²SCAN+SOC single point with band energies (14 atoms, 3×3×3 k-mesh, with a search for the band edges over many further k-points): 12 s on 16 vCPUs (AMD EPYC)."]}}